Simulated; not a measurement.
{"formula": "Pb2YbSbO6", "space_group": "C2/m", "property": "Bader charges", "method": {"name": "r²SCAN, with Bader's analysis of the density", "program": "our DFT code", "known_error": "In our tests on over 100 crystals, our DFT code's and VASP's mean charges of an element differed by 0.01 e in the median, and by about 0.3 e at most, in perchlorates, where our DFT code's match a calculation with all the electrons."}, "notes": ["A Bader charge is not an oxidation state: in a salt it's usually smaller, and in an alloy it also counts how the atoms share the space.", "Our own script averages the atoms' charges, and gives any maximum of the density on a bond between two like atoms of a non-metal or metalloid to those atoms.", "The values leave out spin–orbit coupling.", "The remaining notes are on the crystal's structure and ground state.", "r²SCAN binds trivalent Yb too weakly, by about 0.6 eV for each Yb atom beyond its usual error, and divalent YbCl₂ by 0.4, in our tests against measurement. It also puts Yb's filled 4f levels too high, which narrows the gap of a compound of divalent Yb or closes it.", "Beside the open 4f shell of trivalent Ce, Eu or Yb, the gap in r²SCAN usually opens at the 4f levels, and was 4 to 8 times too narrow in our tests on five oxides.", "With spin–orbit coupling a gap in r²SCAN is usually too narrow, so it needn't be nearer the real one than the gap without.", "r²SCAN can choose the wrong magnetic order, or give one to a crystal that really has none."], "caution": "The crystal's structure or ground state is in some doubt; see the notes after the results.", "structure": {"cell": {"a": 9.981, "b": 5.833, "c": 5.9, "beta": 124.92}, "sites": [["Pb", "4i", 0.2461, 0, 0.7254], ["Yb", "2a", 0, 0, 0], ["Sb", "2d", 0, 0.5, 0.5], ["O", "4i", 0.2645, 0, 0.1955], ["O", "8j", 0.0451, 0.2597, 0.3107]], "relaxed_in": "r²SCAN", "starting_structure": "a guess, made by putting other elements into another crystal's structure, and relaxing or resizing it with learned potentials"}, "values": {"mean_charges_e": {"Pb": 1.39, "Yb": 2.17, "Sb": 3.07, "O": -1.34}, "mean_basin_volumes_Å3": {"Pb": 20.4, "Yb": 11.8, "Sb": 8.7, "O": 13.2}}, "ground_state": {"method": "r²SCAN", "program": "our DFT code", "energy_above_hull_meV_per_atom": 19, "magnetic_order": "ferromagnetic", "kind_of_order_is_decided_in_this_method": false}, "notes_on_the_results": {"notes": ["The remaining notes are on the crystal's structure and ground state.", "Another structure of this formula, one built by analogy with a form of Pb₂TmSbO₆, in space group C2/c, lies 6 meV per atom below the crystal.", "The magnetic order is undecided, since the lowest states are too close to rank with confidence.", "The gap depends on the order: in r²SCAN and on the same k-points, another state, with opposed spins and no net moment, has a gap that is 0.06 eV wider."]}, "run_times": {"this_property": ["Our DFT code, r²SCAN single point with Bader charges (10 atoms, 300 k-points, spin-polarised): 89 s on 16 vCPUs (Intel Xeon)."]}}